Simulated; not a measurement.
{"formula": "Pt9In2Ga", "space_group": "P4/mmm", "property": "optical response and colour of a metal", "method": {"name": "r²SCAN", "program": "dft", "known_error": "In our tests on 21 metals, its reflectance near 633 nm missed the measured one by 4 percentage points in the median, but by 19 to 28 in copper, TiN and AuAl₂, and in an earlier test by 38 in VN."}, "notes": ["The spectrum is that of independent particles, without local fields or spin–orbit coupling. The free electrons' damping isn't calculated, but taken as 0.1 eV. The transitions between bands are smeared by 0.1 eV, and their lifetimes, which would smooth peaks and dips, are left out.", "A reflectance is a flat surface's at normal incidence, and the colour is that of its mirror reflection in daylight. They and ε are means over polarisations. The film is free-standing and has that mean ε, and the sunlight is AM1.5G. The sphere is far smaller than the wavelength, and a value for a range is a mean over photon energy.", "The lowest plasmon is taken as the first energy at which ε₁ rises through zero with an ε₂ under 2, or under 5 if that zero is sharp. The strongest peak of energy loss can lie far higher. Over 8 eV ε₁ often grazes zero, so the plasmon can be many eV wide, and another zero could have counted. Its energy hasn't been tested against measurement."], "values": {"unscreened_plasma_energy_of_free_electrons_eV": 4.17, "least_unscreened_plasma_energy_over_polarisations_eV": 3.54, "polarisation_of_plasmon_and_onset": "across c", "lowest_plasmon_eV": 22.94, "interband_onset_eV": null, "reflectance_percent": {"450 nm": 63, "550 nm": 67, "633 nm": 62, "650 nm": 62}, "permittivity_at_633_nm": {"ε1": 6.5, "ε2": 41}, "interband_ε2": {"0.5 eV": 29, "0.75 eV": 27, "1 eV": 28, "1.25 eV": 24, "1.5 eV": 26, "2 eV": 40, "3 eV": 14, "5 eV": 7.6}, "colour_CIELAB": {"L*": 85, "a*": -5, "b*": 3, "C*": 6}, "sunlight_absorbed_by_an_opaque_piece_percent": 39, "daylight_through_a_10_nm_film_percent": 11, "width_of_hyperbolic_range_eV": 0.0, "absorption_of_a_small_sphere_in_water_um2_per_um3": {"400 to 700 nm": 11, "700 to 1350 nm": 3.8}, "mean_interband_ε2_from_800_to_2500_nm": 26}, "structure": {"cell": {"a": 3.981, "c": 11.931}, "sites": [["Pt", "1a", 0, 0, 0], ["Pt", "2e", 0, 0.5, 0.5], ["Pt", "2g", 0, 0, 0.3289], ["Pt", "4i", 0, 0.5, 0.1583], ["In", "2h", 0.5, 0.5, 0.3304], ["Ga", "1c", 0.5, 0.5, 0]], "relaxed_in": "r²SCAN", "starting_structure": "a calculated one from the Alexandria database"}, "ground_state": {"method": "r²SCAN", "program": "dft", "energy_above_hull_meV_per_atom": 10, "magnetic_order": "none"}, "notes_on_the_results": {"notes": ["The free electrons' plasma energy is 4.17 eV (4.5 across c and 3.5 along c). The plasmon is given for light polarised across c, where the crystal conducts best. That polarisation's ε₁ first rises through zero at 0.83 eV, but with an ε₂ of 31 that is too damped to count as a plasmon. The lowest zero that is sharp, or has little loss, is the plasmon at 22.94 eV.", "Up to 8 eV, the mean ε₂ of the transitions between bands has a local peak of 40 at 2.0 eV. For light polarised across c, the ε₂ of the transitions between bands is already over 1 at 0.3 eV, the lowest energy that is looked at, so no onset is given. A clear window, in which it stays under 1 just above the plasmon, is looked for only where the plasmon lies under 5 eV.", "The absorption of a small sphere of it in water has no strong, clear peak between 0.5 and 5 eV, but rises to 63 μm² per μm³ by 5 eV. The sphere's plasmon needs ε₁ near −3.5 and a small ε₂.", "From 7.04 eV to 7.16 eV, ε₁ is negative for one polarisation and positive for another. But to count as hyperbolic it has to be larger in size than ε₂ in both, and no such range is 0.05 eV wide. Within that stretch it comes nearest at 7.11 eV, where ε is 0.05 + 5.9i across c and −0.06 + 6.0i along c."]}, "run_times": {"this_property": ["r²SCAN single point with independent-particle optics (12 atoms, 324 k-points, 162-point k-mesh for the optics, 205 bands, k·p interpolation between the k-points): 2.3 min on 4 vCPUs (AMD EPYC)."]}}